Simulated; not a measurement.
{"formula": "La3Co2Zn2", "space_group": "C2/m", "property": "surface energy and work function", "of": {"face": "(0 0 1)", "termination": "La, with Zn at 0.10 Å beneath it as cut"}, "method": {"name": "r²SCAN on a slab", "program": "dft", "known_error": "In our r²SCAN tests on four faces of Fe and Ni, work functions were 0.25 to 1.0 eV too low, and Fe's mean surface energy matched measurement; other magnets' are untested."}, "notes": ["The slab was started in the crystal's magnetic order, and no other was tried at the face.", "The surface stress is rough: in our test on one face of a metal, it went from 0.8 to 1.9 N/m with the mesh and the thickness.", "The moments are sizes, for each element's outermost atoms, however deep those lie. Each is within a sphere whose radius is about 0.4 of its atom's shortest bond, so a change in that bond at the face changes the value by that alone.", "The slab is bare and stoichiometric. A learned potential (PET-OMat) chose its cut and starting positions, from which r²SCAN relaxed it. A reconstruction may have been missed, and no other thickness was tried.", "The remaining notes are on the crystal's structure and ground state.", "r²SCAN puts the magnetic metals Cr, Fe and Co too low in energy beside many of their compounds, so one that has been made can seem unstable, most of all where that element is among its competing phases.", "r²SCAN can give a metal moments that are too large, or that the real one lacks, and can choose the wrong order."], "structure": {"cell": {"a": 11.281, "b": 3.952, "c": 8.273, "beta": 114.05}, "sites": [["La", "2a", 0, 0, 0], ["La", "4i", 0.1866, 0, 0.6622], ["Co", "4i", 0.2988, 0, 0.0515], ["Zn", "4i", 0.4778, 0, 0.6759]], "relaxed_in": "r²SCAN", "starting_structure": "a calculated one from the Alexandria database", "slab": {"atoms": 28, "thickness_A": 15.1, "surface_cell": {"a": 3.95, "b": 11.28, "gamma": 90.0}}}, "values": {"surface_energy_J_per_m2": 0.73, "work_function_eV": 2.81, "tensile_surface_stress_averaged_over_directions_N_per_m": 0.3, "outer_atoms_move_out_from_slab_middle_A": {"La": -0.05}, "moment_within_spheres_of_topmost_atoms_μB": {"Co": 1.46}, "their_moment_within_spheres_in_the_crystal_μB": {"Co": 1.51}}, "ground_state": {"method": "r²SCAN", "program": "dft", "energy_above_hull_meV_per_atom": 45, "magnetic_order": "antiferromagnetic"}, "notes_on_the_results": {"notes": ["The cut breaks 17.9 La–Zn (3.31 Å), 13.5 La–La (3.97 to 4.03 Å) and 4.5 Zn–Zn (3.15 Å) bonds per nm², for the two new faces together."]}, "run_times": {"this_property": ["The learned potential PET-OMat, first guess at the structure, which DFT may not use (14 atoms): 17 s on 4 vCPUs (Intel Xeon).", "The learned potential PET-OMat, screening and relaxations of candidate slabs, 3 runs (at most 96 atoms): from 42 s (1 face) to 4.2 min (13 faces) on 16 vCPUs, summing to 5.8 min.", "r²SCAN relaxation in a fixed cell, 5 runs (spin-polarised, cell with vacuum): from 82 s (14 atoms, 50 k-points, 5 steps) to 7.4 min (28 atoms, 30 k-points, 8 steps) on 16 vCPUs, summing to 20 min.", "r²SCAN single point, 9 runs (spin-polarised): from 85 s (14 atoms, 672 k-points) to 12 min (28 atoms, 56 k-points, cell with vacuum) on 16 vCPUs, summing to 32 min.", "Together these used 16 vCPU-hours.", "These runs were for 5 cuts of its faces together."]}}